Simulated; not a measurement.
{"formula": "Ba5WN5", "space_group": "C2/m", "property": "spin–orbit splittings at the band edges", "method": {"name": "r²SCAN with spin–orbit coupling", "program": "dft", "known_error": "In our tests on 11 semiconductors with no atom heavier than tellurium, r²SCAN's split-off energies were typically 5% under the measured ones (in Carrier and Wei, arXiv:cond-mat/0403409), while its gaps are usually too narrow, and its spin splittings have had only one test against measurement (Sakano et al., arXiv:1205.3005)."}, "notes": ["The bands, and so the gap, were made self-consistent with spin–orbit coupling, with no atom moved.", "The crystal has an inversion, which with time reversal keeps every level twofold, so no band's spins are split.", "Coordinates of k are in the reciprocal axes of the conventional cell."], "caution": "The crystal's structure or ground state is in some doubt; see the notes after the results.", "values": {"r²SCAN_gap_without_the_coupling_eV": 0.35, "r²SCAN_gap_with_the_coupling_eV": 0.35, "valence_top_at": "zone-boundary point k = (0.5, 0.5, −0.5)", "conduction_bottom_at": "zone-boundary point k = (0, 1, 0)", "valence_spin_splitting_meV": 0, "valence_spin_splitting_coefficient_α_eV_Å": 0, "conduction_spin_splitting_meV": 0, "conduction_spin_splitting_coefficient_α_eV_Å": 0}, "structure": {"cell": {"a": 10.713, "b": 12.099, "c": 9.423, "beta": 111.06}, "sites": [["Ba", "4i", 0.0804, 0, 0.2054], ["Ba", "4i", 0.3322, 0, 0.0063], ["Ba", "4i", 0.3906, 0, 0.6176], ["Ba", "8j", 0.1689, 0.2685, 0.7493], ["W", "4g", 0, 0.2427, 0], ["N", "4i", 0.3458, 0, 0.3092], ["N", "8j", 0.0636, 0.3312, 0.174], ["N", "8j", 0.1361, 0.15, 0.99]], "relaxed_in": "r²SCAN+rVV10", "starting_structure": "a guess, made by putting other elements into another crystal's structure, and relaxing or resizing it with learned potentials"}, "ground_state": {"method": "r²SCAN+rVV10", "program": "dft", "energy_above_hull_meV_per_atom": 3, "magnetic_order": "none"}, "notes_on_the_results": {"notes": ["Without the coupling, neither edge is a threefold level that lies clear of the other bands, so no split-off energy is given.", "The remaining notes are on the crystal's structure and ground state.", "In r²SCAN+rVV10, a gap as narrow as this crystal's is often half the real one, or less."]}, "run_times": {"this_property": ["r²SCAN single point (22 atoms, 18 k-points): 22 s on 4 vCPUs (AMD EPYC).", "r²SCAN single point (22 atoms, 84 k-points): 15 s on 16 vCPUs (AMD EPYC).", "r²SCAN single point with band energies, 4 runs (22 atoms, 45 k-points): from 13 s (bands at 15 k-points) to 29 s (bands at 91 k-points) on 16 vCPUs (AMD EPYC), summing to 80 s.", "r²SCAN+SOC single point with band energies (22 atoms, 32 k-points, with a search for the band edges over many further k-points): 39 s on 16 vCPUs (AMD EPYC).", "Together these used 37 vCPU-minutes."]}}